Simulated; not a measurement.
{"series": "the Si 2p line of Si that is bonded to three Si and one O at an interface, from that of the Si₀.₇₅Ge₀.₂₅ there, by the stack", "what_changes": "the stack, and the atom's own place and strain", "about": "These values are gathered from the members' own records, and the series may have further members that aren't given here. A pair of members is compared in the methods that have both. The methods disagree on it if two put it in opposite orders, each by more than any stated margin, and it's otherwise too close to tell if one is within that margin. Signs are counted likewise. A percentage is null where the mean size is within the margin. Agreement between methods doesn't show that they're right.", "quantities": [{"quantity": "its shift, in eV", "methods_and_checks": ["XPS binding energies by ΔSCF in VASP 6.6.1, with plane waves to 420 eV and PAW potentials, in the screened hybrid HSE06, the meta-GGA r²SCAN and the GGA PBEsol, each self-consistent. A binding energy is the total energy with one core electron taken from one atom, less the ground state's, with the atoms held. The valence electrons relax about the hole. The hole is spherical and has no spin, and the other core electrons are frozen, so there are no multiplets, spin–orbit splittings, satellites or widths. The structures were relaxed beforehand in our DFT code's HSE06. The runs have the one k-point (¼, ¼, ¼). The electron leaves the cell, and the hole's periodic images are removed by this study's own solution of Komsa and Pasquarello's model, with the layers' calculated optical permittivities. That leaves a lone hole at its nearest interface, with the thick layer on each side going on for ever, and with any layer of under 8.5 Å between them as it is. No layer has free carriers. Each binding energy is calculated as a difference from the same line in a gas, and put on an absolute scale by the measured Si 2p at 107.3 eV in SiH₄ (as given in Ozaki, arXiv:1607.05544, 2016). A shift uses no measured value. The valence edge of Si₀.₇₅Ge₀.₂₅ is its bulk's, at the layer's middle in the clean stack, in each functional's own bands, and a crystal's includes spin–orbit coupling. Its distance from this cell's last filled level is our DFT code's, with r²SCAN's for PBEsol. A measurement from the Fermi level is higher by that level's height over the edge. Against measurements, this study's HSE06 values (r²SCAN's at metals) were off on average by 0.32 eV (28.4%) in 55 shifts of atoms at interfaces or defects (with the right sign in 50 of the 51 of 0.3 eV or more), 0.33 eV (12.1%) in 16 shifts between layers (with the right sign in 16 of the 16 of 0.3 eV or more) and 0.42 eV (42% of a typical shift of 1 eV) in 38 lines counted from another element's or from a metal's Fermi level. Our marks are 25% with nine right signs in ten for each of the first two groups, and 0.5 eV for the third. By those, the first misses. Without GeO₂'s values, whose miss led us to change Ge's PAW file, the first group was 0.29 eV (26.6%) off, and the first misses. 49 more measured values have no calculated one. A measured peak's assignment to a bonding is itself often inferred, and some were measured on another shell, as Ga's and Ge's 3d. Of the shifts in the first two groups, Si's 36 were 0.20 eV (10.8%) off. As a test of the frozen core, HSE06's shifts between gas molecules were set against all-electron ΔSCF in PySCF: Si 2p was, on average over 5 shifts, 0.26 eV (12%) too large. Each value is one atom's, in one small model, and atoms of one bonding differ by a few tenths of an eV in a glass. The core is frozen but for the hole."], "members": [{"member": "Si10 in a stack of SiO₂ on relaxed Si₀.₇₅Ge₀.₂₅(001), 1.8 Å into the Si₀.₇₅Ge₀.₂₅ from interface 2", "note": "The alloy's order has two planes of pure Si and two of half Ge in turn, which a trend with depth will follow.", "HSE06": 0.9, "r²SCAN": 0.89, "PBEsol": 0.79}, {"member": "Si11 in a stack of nitrided SiO₂ on strained Si₀.₇₅Ge₀.₂₅(110), 1.0 Å into the Si₀.₇₅Ge₀.₂₅ from interface 2", "HSE06": 0.82, "r²SCAN": 0.83, "PBEsol": 0.72}, {"member": "Si5 in a stack of HfO₂/SiO₂ on Si₀.₇₅Ge₀.₂₅(001), 0.6 Å into the Si₀.₇₅Ge₀.₂₅ from interface 4", "HSE06": 0.93, "r²SCAN": 0.93, "PBEsol": 0.83}, {"member": "Si7 in a stack of SiO₂ on strained Si₀.₇₅Ge₀.₂₅(110), 0.7 Å into the Si₀.₇₅Ge₀.₂₅ from interface 2", "HSE06": 0.77, "r²SCAN": 0.77, "PBEsol": 0.67}, {"member": "Si8 in a stack of SiO₂ on strained Si₀.₇₅Ge₀.₂₅(001), 0.8 Å into the Si₀.₇₅Ge₀.₂₅ from interface 2", "note": "The disorder of so small a cell leaves a built-in field of about 0.5 V/nm in the film, in HSE06, which shifts its levels with depth. The alloy's order has two planes of pure Si and two of half Ge in turn, which a trend with depth will follow. The three planes beside interface 2 have no Ge.", "HSE06": 0.99, "r²SCAN": 0.99, "PBEsol": 0.88}, {"member": "Si89 in a stack of SiO₂ on strained Si₀.₇₅Ge₀.₂₅(001), 2.4 Å into the Si₀.₇₅Ge₀.₂₅ from interface 1", "note": "The disorder of so small a cell leaves a built-in field of about 0.5 V/nm in the film, in HSE06, which shifts its levels with depth. The alloy's order has two planes of pure Si and two of half Ge in turn, which a trend with depth will follow. The three planes beside interface 2 have no Ge.", "HSE06": 0.48, "r²SCAN": 0.49, "PBEsol": 0.4}], "agreement": {"margin": 0.1, "all methods": {"on_each_member's_sign": {"agree": 6, "disagree": 0}, "on_each_pair's_order": {"agree": 9, "disagree": 0, "too_close_to_tell": 6}}, "r²SCAN against HSE06": {"on_each_member's_sign": {"agree": 6, "disagree": 0}, "on_each_pair's_order": {"agree": 9, "disagree": 0, "too_close_to_tell": 6}, "mean_difference": 0.00167, "mean_absolute_difference_as_percent_of_the_mean_size": 0.6, "mean_absolute_difference_in_changes_between_members_as_percent_of_their_mean_size": 4.2}, "PBEsol against HSE06": {"on_each_member's_sign": {"agree": 6, "disagree": 0}, "on_each_pair's_order": {"agree": 10, "disagree": 0, "too_close_to_tell": 5}, "mean_difference": -0.1, "mean_absolute_difference_as_percent_of_the_mean_size": 12.3, "mean_absolute_difference_in_changes_between_members_as_percent_of_their_mean_size": 5.8}}}]}